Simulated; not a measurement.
{"formula": "CuCr2S4", "space_group": "Fd-3m", "property": "magnetic ground state among collinear orders", "method": {"name": "r²SCAN", "program": "dft", "known_error": "On metals of V to Ni other than oxides and halides in our tests, it told rightly whether a magnet has a net moment or is an antiferromagnet in 82 of 96, made strong magnets' net moments 14% too large on average, and gave moments to 13 of 22 that have no magnetic order."}, "notes": ["The moments are spins alone, and a site's is that within a sphere whose radius is about 0.4 of its atom's shortest bond.", "The polarisation is averaged over about 0.1 eV.", "Moments that are too large can reverse the polarisation's sign, as they do in iron.", "In our tests r²SCAN made most magnetic metals' net moments too large, a few by over half. A weak moment can be several times too large, and even a large one may not be real.", "Without a U, r²SCAN can turn an insulating sulfide or selenide with moments into a metal, as r²SCAN did GaV₄S₈ in our tests, though most such metals had no gap in HSE06 either."], "caution": "Some of these results are doubtful; see the notes after them.", "values": {"magnetic_order": "ferromagnetic", "kind_of_order_is_decided_in_this_method": true, "net_moment_μB_per_formula_unit": 5.11, "magnetisation_T": 0.5, "site_moments_μB": {"Cu": -0.2, "Cr": 2.68, "S": -0.14}, "spin_polarisation_at_fermi_level_percent": 61, "list_of_orders": [{"order": "parallel spins", "energy_meV_per_magnetic_atom": 0}, {"order": "spins opposed in 1/4 of the Cr–Cr pairs at 3.48 Å and half at 6.02 Å", "energy_meV_per_magnetic_atom": 49}, {"order": "spins opposed in 1/3 of the Cr–Cr pairs at 3.48 Å and 2/3 at 6.02 Å", "energy_meV_per_magnetic_atom": 58}, {"order": "spins opposed in 2/3 of the Cr–Cr pairs at 3.48 Å and 1/3 at 6.02 Å", "energy_meV_per_magnetic_atom": 68}]}, "measured": ["The measured magnetic order is ferromagnetic, probably not collinear below about 80 K, at 1.5 K, by muon spin rotation and magnetisation, on a polycrystal (Sadrollahi et al., arXiv:2402.01562, 2024).", "The measured net moment is 5 μB per formula unit (quoted by Ito et al., arXiv:cond-mat/0507314, 2005).", "A real order can be non-collinear, or repeat over a longer distance than any of the few arrangements that are calculated.", "A measured moment includes the orbital part, which a calculation without spin–orbit coupling leaves out.", "Measured: saturation moment per atom 0.657 μB (spinel, 4.5 K).", "Measured: saturation moment per atom 0.6571 μB (polycrystal, 4.2 K, pendulum magnetometer).", "Measured: saturation moment per atom 0.654 μB (spinel, 4 K).", "Measured: saturation moment per atom 0.71 μB (spinel, approximate value).", "Measured: saturation moment per atom 0.71 μB (spinel)."], "structure": {"origin_choice": 2, "cell": {"a": 9.836}, "sites": [["Cu", "8a", 0.125, 0.125, 0.125], ["Cr", "16d", 0.5, 0.5, 0.5], ["S", "32e", 0.2573, 0.2573, 0.2573]], "relaxed_in": "r²SCAN", "starting_structure": "a measured one from the Crystallography Open Database"}, "ground_state": {"method": "r²SCAN", "program": "dft", "energy_above_hull_meV_per_atom": 0}, "notes_on_the_results": {"notes": ["By their coarse meshes of k-points, the list's energies can be several meV off.", "This is the lowest state found from six collinear starts. The list's distances and energies, per Cr, are from rougher runs with fewer k-points, on the structure relaxed from parallel spins. With the two compared states relaxed and with the full k-points, the best other state lies 42 meV per Cr higher. The list leaves out further states, from +89 up.", "It isn't a half-metal: the minority spin has a gap of 0.84 eV, but the Fermi level lies 0.22 eV below it."]}}